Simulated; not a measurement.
{"material": "amorphous La₃₇Sc₂₄Ti₂₃Zr₁₆ oxide", "nominal_atomic_percent": {"La": 13.73, "O": 62.89, "Sc": 8.91, "Ti": 8.53, "Zr": 5.94}, "how_its_cells_were_made": "The learned potential PET-MAD-S 1.6 cooled 6 melts of about 99 atoms (starting temperature 3500 to 4300 K) at 77 to 95 K/ps, with its pressure corrected to DFT's, to 45% of their starting temperature, and then to 300 K in a few ps. VASP, in r²SCAN+rVV10 without spin, then relaxed each glass's atoms and volume at 0 K. Springs kept the hot anions from pairing. So fast a quench leaves more disorder than a real glass has, and the composition may really crystallise or unmix.", "cell": "Number 4 of 6. One cell's values scatter about the glass's.", "atoms_in_the_cell": {"La": 13, "O": 61, "Sc": 9, "Ti": 8, "Zr": 6}, "structure": {"method": "A learned potential's quench, last relaxed in r²SCAN+rVV10 by our DFT code.", "cubic_cell_side_angstrom": 10.975, "positions_angstrom": {"La": [[3.21, 9.0, 0.22], [7.8, 3.62, 10.12], [10.26, 0.19, 5.46], [10.5, 9.67, 8.93], [1.04, 5.62, 9.47], [9.99, 8.03, 2.13], [10.87, 5.18, 4.49], [2.0, 8.9, 3.95], [7.4, 10.41, 3.04], [4.39, 2.49, 7.46], [2.47, 5.97, 1.97], [1.86, 2.25, 4.01], [10.79, 2.89, 7.74]], "O": [[2.71, 6.78, 10.7], [7.37, 1.29, 0.93], [3.14, 1.17, 9.11], [9.17, 9.28, 4.13], [3.17, 3.07, 5.73], [0.7, 7.05, 3.23], [6.61, 9.57, 7.1], [3.76, 7.92, 2.46], [1.6, 2.16, 1.29], [0.93, 3.2, 9.97], [5.94, 4.75, 10.66], [9.55, 4.7, 9.2], [0.66, 0.59, 7.74], [2.27, 6.89, 7.88], [3.38, 4.06, 9.01], [10.65, 7.36, 8.51], [7.45, 7.07, 7.21], [9.72, 0.67, 2.25], [7.37, 3.84, 1.79], [10.9, 0.04, 10.93], [3.47, 0.23, 6.55], [7.8, 7.81, 9.8], [8.8, 0.49, 9.53], [0.48, 5.14, 0.79], [1.95, 9.6, 9.23], [0.92, 0.04, 3.85], [2.24, 4.56, 3.77], [6.96, 7.51, 2.11], [8.11, 1.4, 4.23], [8.47, 9.73, 0.87], [6.24, 1.12, 6.45], [4.59, 6.12, 5.41], [4.69, 1.8, 0.51], [5.15, 7.75, 10.32], [0.77, 9.2, 6.48], [3.51, 4.32, 0.61], [6.49, 8.97, 4.62], [10.69, 3.33, 2.75], [2.93, 0.01, 2.12], [9.0, 9.98, 7.09], [9.52, 2.59, 0.5], [6.34, 10.17, 9.66], [9.88, 7.11, 5.93], [0.06, 5.1, 6.99], [9.3, 5.97, 2.69], [6.38, 1.8, 9.2], [5.78, 3.84, 5.77], [8.7, 1.82, 7.11], [5.5, 10.34, 1.18], [8.36, 3.97, 4.24], [7.79, 4.52, 7.02], [0.05, 2.49, 5.46], [5.13, 0.11, 3.89], [4.37, 2.58, 3.0], [1.95, 6.99, 5.5], [7.04, 6.4, 4.79], [5.2, 5.32, 2.87], [1.08, 9.14, 1.53], [3.98, 8.58, 5.07], [4.31, 8.73, 7.5], [5.12, 6.21, 7.86]], "Sc": [[5.23, 7.48, 3.79], [4.33, 5.65, 9.9], [5.21, 3.78, 1.45], [6.1, 8.08, 8.45], [0.83, 0.16, 1.77], [4.16, 4.29, 4.49], [2.86, 2.7, 10.51], [8.17, 8.41, 5.76], [9.22, 6.01, 7.7]], "Ti": [[6.36, 5.67, 6.43], [3.59, 7.24, 6.67], [2.33, 10.91, 8.04], [0.66, 7.43, 6.75], [4.48, 0.78, 2.32], [6.06, 0.73, 10.74], [9.22, 0.48, 0.37], [0.24, 3.35, 0.8]], "Zr": [[7.53, 2.75, 5.74], [6.79, 8.51, 0.29], [7.47, 0.26, 7.97], [8.85, 2.6, 2.65], [5.09, 10.12, 5.86], [7.45, 5.55, 2.99]]}}, "density": {"method": "The volume that VASP's r²SCAN+rVV10 gave after the learned potential's quench.", "known_error": "It was 4% from the measured density (root mean square) in 45 oxide glasses and dense films.", "g_per_cm3": 5.17}, "thermal_conductivity": {"method": "Calculated by the harmonic theory of Allen and Feldman, in r²SCAN+rVV10 without spin, by our plane-wave PAW DFT code. That relaxed the cell's atoms again at its volume, to 0.003 eV/Å, and found its force constants by perturbation theory, at 500 eV and Γ. They were interpolated to 4×4×4 wavevectors, with the long-ranged forces of the Born charges. A mode's diffusivity sums its couplings to the others by the heat flux, and we gave that sum's delta function a Gaussian's standard deviation of 1.1 meV, which is four spacings of the lower half of the modes. The modes have Bose–Einstein statistics, and the structure is frozen at every temperature. Anharmonicity, the long free paths of sound waves, any electrons' heat and a film's interfaces are left out.", "known_error": "It usually reads low, and it failed its check on films. For about 55 bulk oxide glasses at room temperature, it gave a median 0.8 of the measured value, and 0.65 to 1.1 for eight in ten. About a quarter of those were measured as diffusivities, which we multiplied by our own heat capacities. For 19 oxide and nitride films the median was 0.8 too, but that range was 0.5 to 1.6, and it predicted the changes between one laboratory's films no better than assuming none. In–Zn and In–Ga–Zn oxides read 0.45 to 0.75, and no oxide of Hf or Zr could be checked. Other temperatures are nearly unchecked, and the cold values can be much lower still, as Si₃N₄'s was at 100 K.", "at_300_k_w_per_m_k": 0.868, "along_x_y_and_z_at_300_k_w_per_m_k": [0.879, 0.841, 0.884], "by_temperature_w_per_m_k": {"100 K": 0.405, "150 K": 0.586, "200 K": 0.716, "250 K": 0.806, "300 K": 0.868, "400 K": 0.943, "500 K": 0.984, "600 K": 1.01}}, "dielectric_response": {"method": "Perturbation theory in r²SCAN+rVV10 by our DFT code, on a shifted 2×2×2 mesh, with the ions' part from the harmonic modes at Γ. One soft mode can dominate that part in a cell.", "known_error": "These weren't themselves checked against measurements. In 356 oxide cells both constants were a median 2% above those of a method in VASP, whose static constant erred by about 25% against measured oxides. That one was 1.6 to 1.8 times too high for five of nine films with much La or Zr, and only 0.4 to 0.6 of the four highest measured constants, those of Nb₂O₅, SrTa₂O₆, LaLuO₃ and a bismuth borate.", "electronic_dielectric_constant": 4.49, "static_dielectric_constant": 20.0, "mean_born_charges_e": {"La": 4.23, "O": -2.54, "Sc": 3.82, "Ti": 4.42, "Zr": 5.02}}, "run_times": ["r²SCAN+rVV10 relaxation, perturbation theory with a field and Allen–Feldman sums in our DFT code (97 atoms): 626 s on 16 vCPUs (AMD EPYC)."]}